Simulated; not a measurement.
{"formula": "BaMg(CO3)2", "space_group": "R-3", "property": "refractive index and optical absorption", "method": {"name": "r²SCAN by independent particles, moved to HSE06's gap, without excitons, local fields, phonons or spin–orbit coupling", "program": "dft", "known_error": "In our tests on 54 crystals with direct gaps over 1.2 eV, it missed the refractive index measured below the gap by 3% on average, while Abbe numbers were about a quarter too high, and absorption near the edge was often only half the measured."}, "notes": ["Local fields, which are strong in a molecule or a molecular ion, would lower the index most along its bonds, and can halve the birefringence, though they hardly changed a carbonate's.", "The onsets share the error of HSE06's gap. In our tests on 19 crystals other than halides to which it gave over 6 eV, HSE06 missed the measured gap, mostly an edge of absorption, by 0.65 eV on average, and was usually too narrow.", "Coordinates of k are in the reciprocal axes of the conventional cell.", "The remaining notes are on the crystal's structure and ground state.", "The gap in r²SCAN is typically 20 to 30% too narrow, by our tests."], "values": {"refractive_index_at_long_wavelengths": 1.64, "electronic_permittivity": 2.7, "refractive_index_at_589_nm": 1.66, "refractive_index_at_589_nm_by_polarisation": {"across c": 1.71, "along c": 1.54}, "birefringence_at_long_wavelengths": 0.163, "birefringence_at_589_nm": 0.171, "abbe_number": 69, "onset_of_direct_absorption_at_1_per_μm_eV": 7.34, "onset_above_band_gap_eV": 1.09, "onset_of_direct_absorption_at_10_per_μm_eV": 8.12, "direct_absorption_at_589_nm_per_μm": 0, "efficiency_of_an_ideal_solar_cell_0.5_μm_thick_by_direct_absorption_percent": 0.0}, "measured": ["Measured on BaMg(CO3)2 (norsethite, R32): refractive index 1.687 (single crystal, at 589 nm, in the basal plane, natural).", "Measured on BaMg(CO3)2 (norsethite, R32): refractive index 1.694 (at 589 nm, in the basal plane).", "Measured on BaMg(CO3)2 (norsethite): refractive index 1.519 (at 589 nm, along c).", "Measured on BaMg(CO3)2 (norsethite): refractive index 1.694 (at 589 nm, in the basal plane).", "Measured on BaMg(CO3)2 (norsethite, R32): refractive index 1.685 (single crystal, at 589 nm, in the basal plane, natural)."], "structure": {"cell": {"a": 5.031, "c": 16.669}, "sites": [["Ba", "3a", 0, 0, 0], ["Mg", "3b", 0, 0, 0.5], ["C", "6c", 0, 0, 0.2395], ["O", "18f", 0.0408, 0.4908, 0.9083]], "relaxed_in": "r²SCAN", "starting_structure": "a calculated one from the Alexandria database"}, "ground_state": {"method": "r²SCAN", "program": "dft", "energy_above_hull_meV_per_atom": 2, "magnetic_order": "none"}, "notes_on_the_results": {"notes": ["Every transition is moved up by 1.30 eV, which makes the least direct gap 6.28 eV, as in HSE06. The band gap in HSE06 is 6.25 eV, and without phonons nothing is absorbed between the two.", "The transition across r²SCAN's least direct gap, at the zone-boundary point k = (0, 0, 1.5), is forbidden or nearly so: its Kane energy 2|p|²/m is under 0.01 eV. The first transition at that point whose mean Kane energy is 1 eV or more lies 1.17 eV higher.", "Direct absorption that is under 1 per μm, but can still matter in a thick piece, begins at the least direct gap of 6.28 eV.", "Some polarisation reaches 1 per μm at 7.29 eV, and at 7.76 eV all of them do, a spread of 0.47 eV. By axis, it is first reached at 7.29 eV across c and 7.76 eV along c.", "Up to 13 eV, the mean ε₂, smoothed by 0.1 eV, has peaks of 4.2 at 9.6 eV, 2.8 at 10.6 eV and 2.2 at 12.3 eV."]}, "run_times": {"this_property": ["HSE06 single point with band energies (10 atoms, 50 k-points, bands at 1 k-point): 9 s on 16 vCPUs (AMD EPYC).", "r²SCAN single point with independent-particle optics (10 atoms, 196 k-points, 66 bands, k·p interpolation between the k-points): 25 s on 4 vCPUs (AMD EPYC).", "r²SCAN single point with independent-particle optics (10 atoms, 196 k-points, 1 k-point for the optics, 24 empty bands): 8 s on 4 vCPUs (AMD EPYC).", "Together these used 4.6 vCPU-minutes."]}}